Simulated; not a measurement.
{"formula": "Tb7PtI12", "space_group": "R-3", "property": "Bader charges", "method": {"name": "r²SCAN+rVV10, with Bader's analysis of the density", "program": "our DFT code", "known_error": "In our tests on ten compounds of lanthanides with 4f in the core, our DFT code's charge on the lanthanide was 0.03 to 0.08 e higher than VASP's, and no other element's differed by more."}, "notes": ["A Bader charge is not an oxidation state: in a salt it's usually smaller, and in an alloy it also counts how the atoms share the space.", "Our own script averages the atoms' charges, and gives any maximum of the density on a bond between two like atoms of a non-metal or metalloid to those atoms.", "The values leave out spin–orbit coupling.", "The remaining notes are on the crystal's structure and ground state.", "Tb is calculated as trivalent, with its 4f electrons held in the core, so their moment and levels are left out. Its PAW file is pslibrary's, regenerated with an added f projector that was set by agreement with VASP.", "The ground state's values with spin–orbit coupling are our DFT code's without it, plus the changes that VASP finds in r²SCAN, since our DFT code can't add it with our PAW files that hold 4f electrons in the core.", "r²SCAN+rVV10 can choose the wrong magnetic order, or give one to a crystal that really has none."], "caution": "The crystal's structure or ground state is in some doubt; see the notes after the results.", "structure": {"cell": {"a": 15.505, "c": 10.515}, "sites": [["Tb", "3a", 0, 0, 0], ["Tb", "18f", 0.0448, 0.1601, 0.3507], ["Pt", "3b", 0, 0, 0.5], ["I", "18f", 0.0187, 0.5869, 0.162], ["I", "18f", 0.0525, 0.1866, 0.8417]], "relaxed_in": "r²SCAN+rVV10", "starting_structure": "a calculated one from the Materials Project"}, "values": {"mean_charges_e": {"Tb": 1.66, "Pt": -3.13, "I": -0.71}, "mean_basin_volumes_Å3": {"Tb": 18.7, "Pt": 38.3, "I": 46.5}}, "ground_state": {"method": "r²SCAN+rVV10", "program": "our DFT code", "energy_above_hull_meV_per_atom": 6, "magnetic_order_without_4f_moments": "antiferromagnetic"}, "notes_on_the_results": {"notes": ["The remaining notes are on the crystal's structure and ground state.", "The spins lie 9.6 Å or more apart and hardly couple, so they would be paramagnetic at all but the lowest temperatures.", "The ground state's band edges weren't searched for again with spin–orbit coupling, so its gap with that may be too wide.", "In r²SCAN+rVV10, a gap as narrow as this crystal's is often half the real one, or less."]}, "run_times": {"this_property": ["Our DFT code, r²SCAN+rVV10 single point with Bader charges (40 atoms, 32 k-points, spin-polarised): 4.2 min on 16 vCPUs (AMD EPYC)."]}}